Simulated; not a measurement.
{"formula": "Ba3Sn4Bi4", "space_group": "Immm", "property": "optical response and colour of a metal", "method": {"name": "r²SCAN+rVV10", "program": "dft", "known_error": "In our tests on 21 metals, its reflectance near 633 nm missed the measured one by 4 percentage points in the median, but by 19 to 28 in copper, TiN and AuAl₂, and in an earlier test by 38 in VN."}, "notes": ["The spectrum is that of independent particles, without local fields or spin–orbit coupling. The free electrons' damping isn't calculated, but taken as 0.1 eV. The transitions between bands are smeared by 0.1 eV, and their lifetimes, which would smooth peaks and dips, are left out.", "A reflectance is a flat surface's at normal incidence, and the colour is that of its mirror reflection in daylight. They and ε are means over polarisations. The film is free-standing and has that mean ε, and the sunlight is AM1.5G. The sphere is far smaller than the wavelength, and a value for a range is a mean over photon energy.", "The lowest plasmon is taken as the first energy at which ε₁ rises through zero with an ε₂ under 2, or under 5 if that zero is sharp. The strongest peak of energy loss can lie far higher. Over 8 eV ε₁ often grazes zero, so the plasmon can be many eV wide, and another zero could have counted. Its energy hasn't been tested against measurement."], "structure": {"cell": {"a": 5.15, "b": 8.695, "c": 17.829}, "sites": [["Ba", "2a", 0, 0, 0], ["Ba", "4j", 0.5, 0, 0.364], ["Sn", "8l", 0, 0.3285, 0.3459], ["Bi", "4h", 0, 0.196, 0.5], ["Bi", "4i", 0, 0, 0.2063]], "relaxed_in": "r²SCAN+rVV10", "starting_structure": "a calculated one from the Alexandria database"}, "values": {"unscreened_plasma_energy_of_free_electrons_eV": 2.91, "least_unscreened_plasma_energy_over_polarisations_eV": 2.23, "polarisation_of_plasmon_and_onset": "along a", "lowest_plasmon_eV": 11.01, "interband_onset_eV": null, "reflectance_percent": {"450 nm": 53, "550 nm": 54, "633 nm": 53, "650 nm": 52}, "permittivity_at_633_nm": {"ε1": 6.0, "ε2": 23}, "interband_ε2": {"0.5 eV": 36, "0.75 eV": 25, "1 eV": 24, "1.25 eV": 23, "1.5 eV": 20, "2 eV": 23, "3 eV": 16, "5 eV": 6.4}, "colour_CIELAB": {"L*": 78, "a*": 0, "b*": 1, "C*": 1}, "sunlight_absorbed_by_an_opaque_piece_percent": 46, "daylight_through_a_10_nm_film_percent": 21, "width_of_hyperbolic_range_eV": 0.0, "absorption_of_a_small_sphere_in_water_um2_per_um3": {"400 to 700 nm": 14, "700 to 1350 nm": 5.1}, "mean_interband_ε2_from_800_to_2500_nm": 25}, "ground_state": {"method": "r²SCAN+rVV10", "program": "dft", "energy_above_hull_meV_per_atom": 81, "magnetic_order": "none"}, "notes_on_the_results": {"notes": ["The free electrons' plasma energy is 2.91 eV (3.8 along a, 2.4 along b and 2.2 along c). The plasmon is given for light polarised along a, where the crystal conducts best. That polarisation's ε₁ first rises through zero at 1.60 eV, but with an ε₂ of 17 that is too damped to count as a plasmon. The lowest zero that is sharp, or has little loss, is the plasmon at 11.01 eV.", "For light polarised along a, the ε₂ of the transitions between bands is already over 1 at 0.3 eV, the lowest energy that is looked at, so no onset is given. A clear window, in which it stays under 1 just above the plasmon, is looked for only where the plasmon lies under 5 eV.", "The absorption of a small sphere of it in water has no strong, clear peak between 0.5 and 5 eV, but rises to 84 μm² per μm³ by 5 eV. The sphere's plasmon needs ε₁ near −3.5 and a small ε₂.", "From 0.37 eV to 1.60 eV, ε₁ is negative for one polarisation and positive for another, and that is the widest of several such stretches. But to count as hyperbolic it has to be larger in size than ε₂ in both, and no such range is 0.05 eV wide. Within that stretch it comes nearest at 0.68 eV, where ε is −20 + 43i along a, 5.7 + 23i along b and 12 + 23i along c."]}, "run_times": {"this_property": ["r²SCAN+rVV10 single point with independent-particle optics (11 atoms, 160 k-points, 80-point k-mesh for the optics, 195 bands, k·p interpolation between the k-points): 45 s on 16 vCPUs (AMD EPYC)."]}}